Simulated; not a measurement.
{"material": "amorphous SiO₂/largely crystalline HfO₂ with an oxide layer of 50% Na and 50% Nb", "family": "dipole layers between amorphous silica and largely crystalline hafnia", "design": {"dopant": "Na", "codopant": "Nb", "share": 50}, "added_cations_1e14_per_cm2": {"Na": 3.63, "Nb": 3.63}, "method": "Learned potentials made this structure. NEP89 quenched the two films, and PET-MAD relaxed them, and then, with every mass set to 25 u, melted the middle of the stack at 5000 K, held it at 3200 K for 4.5 ps, cooled it to 1400 K in 9 ps and then to 100 K, and relaxed it. r²SCAN at 500 eV (PAW, Γ point, dipole correction) then relaxed it for up to 12 steps, towards 0.12 eV/Å. Atoms tagged 0 stayed where the potentials put them, and those tagged 2 moved as one body. The undoped stacks' and crystalline oxides' values were calculated beforehand in the DFT code, with the same PAW files. A threshold shift is the vacuum step of a blank, which is the same stack with a layer of HfO₂, less this stack's.", "check_against_measurements": "This method missed its check: for six elements, differences between mean shifts were 0.32 V off, where 0.25 was allowed and predicting no change gives 0.44. That supports a large change's direction, and not its size. The other quantities are unchecked. No measured shift was compared for Na. No measured shift was compared for Nb.", "limits": "There is no silicon channel, gate metal or fixed charge, and the layer was put at the interface by hand. The potentials have no explicit long-range electrostatics. PET-MAD's energies favour large dipoles more than r²SCAN's do, so it probably exaggerates differences between layers. The slab's free faces can set its gap. The melt's height is fixed by an assumed volume for each oxide, which the added thickness mostly repeats.", "note": "This is one small glass. Its step scatters from glass to glass by 0.6 to 1.2 V, depending on the layer, so only the mean of many is a prediction. A state's shares are as the DFT code divides it among the atoms, and another division would give other shares.", "zero_of_the_shifts": "The blank only adds HfO₂ to HfO₂, which should shift nothing, yet its vacuum step lies 0.26 ± 0.05 V from that of the stack with no layer, for an unknown cause. So the zero of these shifts is unsure by about that much, and those from the blank were mostly more negative than the measured ones.", "threshold_shift_of_all_cells_V": {"mean": -1.181, "standard_error": 0.086, "cells": 126, "mean_from_the_stack_with_no_layer": -0.92}, "r2SCAN": {"vacuum_step_hafnia_less_silica_eV": -0.459, "slab_gap_eV": 3.371, "highest_filled_state_shares": {"Si": 0.0, "O": 0.94, "Hf": 0.06, "Nb": 0.0, "Na": 0.0}, "lowest_empty_state_shares": {"Si": 0.02, "O": 0.34, "Hf": 0.01, "Nb": 0.63, "Na": 0.0}, "threshold_shift_V": -1.319, "largest_force_left_eV_per_angstrom": 0.115, "dopants": {"Na": {"effective_coordination_number": 4.43, "oxygen_bond_angstrom": 2.41, "share_of_its_oxygens_on_Si": 0.5, "share_of_its_oxygens_on_Hf": 0.5}, "Nb": {"effective_coordination_number": 4.83, "oxygen_bond_angstrom": 1.93, "share_of_its_oxygens_on_Si": 0.47, "share_of_its_oxygens_on_Hf": 0.42}}, "Si_O_Si_bridges": 38, "oxygens_on_one_Si": 20, "O_O_bonds": 0}, "structure_from_the_learned_potentials": {"cell_angstrom": [10.5, 10.5, 29.0], "elements": "Si O O Si O O O O O O O O O O Si O O O O Si O Si O Si O O O Si O O Si O Si Si O O O O O Si O O Si Si Si Si Si O O O O O O Si Si O O O Si Si Si Si O O O O O O Si Si O O O O O Hf O O Hf Hf O O O Hf Hf O Hf O Hf O O Hf O O O O O O O O O O Hf Hf O Hf O Hf Hf Hf O O Hf O O O O O O O O Hf O O O O O O Hf O O Hf O Hf Hf O Hf O Hf Hf Hf O O O Nb O O O O Nb Na O O O Na O O Na O Nb Na O O Nb", "tags": "01100000110010110111111101010010011001101110101111100110110000110000011012222112121222122211122222122121112111112111221112112121122211112221212211111111111111111111", "positions_angstrom": [[5.218, 5.362, 8.069], [2.119, 9.636, 12.039], [8.739, 5.994, 10.199], [4.324, 3.213, 6.18], [1.137, 1.319, 5.996], [6.629, 0.207, 6.199], [0.399, 10.289, 8.15], [4.559, 6.758, 7.51], [3.294, 7.882, 13.48], [1.791, 5.499, 13.761], [2.836, 3.386, 5.538], [2.194, 7.564, 6.726], [0.775, 8.377, 10.176], [7.838, 1.337, 8.316], [1.097, 3.052, 9.33], [0.296, 7.752, 12.723], [4.456, 1.588, 6.309], [5.392, 1.34, 15.49], [7.021, 7.233, 11.689], [8.985, 5.023, 16.435], [5.31, 5.451, 9.657], [4.15, 10.08, 9.474], [3.275, 0.93, 9.767], [8.722, 2.082, 9.424], [0.028, 6.51, 5.578], [8.04, 7.994, 13.944], [10.154, 7.907, 7.731], [0.741, 8.918, 11.729], [5.563, 3.87, 5.304], [4.366, 4.037, 7.603], [3.483, 2.077, 10.899], [4.326, 9.26, 6.358], [7.028, 4.199, 6.006], [9.335, 4.905, 9.177], [10.199, 10.196, 11.856], [3.38, 8.829, 8.722], [7.637, 2.713, 6.214], [4.667, 9.607, 10.927], [8.338, 3.64, 9.394], [1.472, 2.885, 6.275], [4.172, 5.4, 12.037], [8.987, 9.45, 9.69], [7.058, 8.47, 12.728], [0.607, 7.782, 6.408], [10.469, 9.419, 16.809], [0.201, 0.11, 6.529], [8.783, 10.301, 11.063], [6.768, 4.644, 11.636], [10.34, 2.022, 9.312], [10.455, 8.169, 15.764], [7.611, 9.782, 11.99], [1.792, 2.91, 7.866], [9.182, 0.542, 6.218], [5.214, 4.645, 11.064], [7.894, 5.864, 11.628], [9.522, 5.233, 7.627], [4.739, 3.119, 10.734], [2.097, 2.94, 10.608], [10.381, 8.952, 8.963], [7.81, 1.194, 6.714], [5.103, 0.162, 6.751], [3.623, 8.076, 7.297], [0.367, 4.505, 9.653], [8.375, 1.366, 10.838], [5.194, 0.178, 8.358], [0.514, 9.245, 5.694], [6.644, 5.122, 7.301], [0.252, 3.848, 5.802], [9.777, 5.136, 6.04], [6.196, 0.298, 16.41], [2.035, 2.752, 14.154], [8.309, 4.967, 5.318], [3.343, 2.898, 16.273], [5.496, 8.315, 21.871], [5.498, 5.596, 21.687], [2.0, 6.851, 23.268], [1.999, 5.597, 21.687], [3.718, 6.943, 19.392], [9.119, 5.995, 19.685], [5.494, 1.595, 23.26], [7.537, 4.283, 19.892], [3.744, 0.302, 23.625], [2.041, 1.979, 18.833], [7.245, 9.433, 22.157], [0.247, 4.188, 22.174], [1.994, 3.07, 21.878], [2.07, 5.923, 19.615], [7.243, 2.743, 23.694], [8.993, 1.595, 23.262], [8.996, 3.074, 21.881], [1.375, 9.705, 17.605], [3.692, 3.351, 18.256], [1.936, 4.629, 17.856], [7.245, 7.997, 23.69], [1.99, 0.347, 21.673], [9.0, 5.602, 21.693], [8.993, 0.348, 21.674], [1.998, 8.317, 21.87], [9.231, 9.46, 17.856], [0.244, 2.742, 23.696], [5.494, 0.344, 21.672], [3.446, 0.059, 14.347], [3.746, 4.185, 22.167], [1.954, 0.006, 19.332], [0.261, 4.359, 20.092], [5.578, 6.249, 19.061], [3.748, 7.999, 23.689], [0.434, 3.232, 18.474], [7.018, 3.002, 18.505], [9.787, 6.966, 14.291], [3.735, 9.879, 19.97], [3.5, 4.322, 20.004], [5.497, 6.849, 23.269], [7.454, 1.266, 16.963], [5.4, 10.202, 17.666], [7.288, 1.464, 19.719], [7.243, 0.301, 23.629], [3.75, 5.554, 23.641], [5.108, 2.073, 18.813], [7.207, 9.524, 20.032], [8.177, 6.342, 15.936], [3.747, 9.434, 22.153], [7.996, 3.71, 16.528], [5.699, 7.105, 17.306], [7.247, 5.554, 23.647], [9.583, 5.009, 17.936], [8.997, 8.32, 21.879], [9.496, 1.861, 18.496], [1.748, 4.264, 15.443], [5.497, 3.07, 21.875], [0.254, 5.555, 23.65], [1.993, 1.595, 23.261], [5.485, 4.441, 18.021], [5.604, 0.198, 19.56], [6.578, 7.597, 15.663], [10.202, 0.252, 15.824], [0.248, 9.436, 22.155], [0.242, 0.301, 23.63], [8.999, 6.852, 23.275], [8.857, 0.098, 19.472], [7.246, 4.188, 22.172], [0.215, 9.947, 20.081], [3.744, 2.743, 23.69], [0.251, 7.998, 23.689], [3.846, 2.067, 14.49], [7.424, 6.9, 19.43], [8.794, 2.084, 14.338], [10.244, 5.188, 15.376], [0.224, 2.952, 16.414], [3.682, 6.103, 13.795], [0.801, 5.408, 11.771], [5.646, 8.961, 13.326], [8.972, 5.664, 12.798], [3.452, 5.384, 15.551], [5.668, 4.467, 15.692], [4.926, 3.328, 13.804], [5.513, 6.465, 14.426], [7.051, 2.553, 12.849], [0.36, 6.963, 19.578], [3.89, 9.636, 12.802], [0.83, 0.804, 13.732], [6.838, 9.555, 15.655], [3.706, 1.356, 12.334], [9.148, 1.824, 16.03]]}, "structure_after_r2SCAN": {"cell_angstrom": [10.5, 10.5, 29.0], "elements": "Si O O Si O O O O O O O O O O Si O O O O Si O Si O Si O O O Si O O Si O Si Si O O O O O Si O O Si Si Si Si Si O O O O O O Si Si O O O Si Si Si Si O O O O O O Si Si O O O O O Hf O O Hf Hf O O O Hf Hf O Hf O Hf O O Hf O O O O O O O O O O Hf Hf O Hf O Hf Hf Hf O O Hf O O O O O O O O Hf O O O O O O Hf O O Hf O Hf Hf O Hf O Hf Hf Hf O O O Nb O O O O Nb Na O O O Na O O Na O Nb Na O O Nb", "tags": "01100000110010110111111101010010011001101110101111100110110000110000011012222112121222122211122222122121112111112111221112112121122211112221212211111111111111111111", "positions_angstrom": [[5.218, 5.362, 8.069], [2.093, 9.615, 12.041], [8.739, 5.979, 10.169], [4.324, 3.213, 6.18], [1.137, 1.319, 5.996], [6.629, 0.207, 6.199], [0.399, 10.289, 8.15], [4.559, 6.758, 7.51], [3.299, 7.8, 13.406], [1.856, 5.388, 13.685], [2.836, 3.386, 5.538], [2.194, 7.564, 6.726], [0.784, 8.362, 10.15], [7.838, 1.337, 8.316], [1.104, 3.028, 9.336], [0.328, 7.639, 12.651], [4.456, 1.588, 6.309], [5.514, 1.166, 15.285], [7.002, 7.143, 11.677], [9.062, 4.879, 16.331], [5.326, 5.432, 9.649], [4.154, 10.067, 9.47], [3.256, 0.898, 9.748], [8.732, 2.052, 9.437], [0.028, 6.51, 5.578], [8.089, 7.899, 13.878], [10.154, 7.907, 7.731], [0.74, 8.86, 11.715], [5.563, 3.87, 5.304], [4.366, 4.037, 7.603], [3.497, 2.04, 10.875], [4.326, 9.26, 6.358], [7.028, 4.199, 6.006], [9.347, 4.88, 9.171], [10.159, 10.102, 11.867], [3.38, 8.829, 8.722], [7.637, 2.713, 6.214], [4.668, 9.57, 10.909], [8.362, 3.611, 9.393], [1.472, 2.885, 6.275], [4.217, 5.32, 12.004], [8.977, 9.431, 9.666], [7.057, 8.384, 12.715], [0.607, 7.782, 6.408], [10.582, 9.291, 16.693], [0.201, 0.11, 6.529], [8.758, 10.244, 11.058], [6.802, 4.552, 11.579], [10.352, 1.992, 9.336], [10.555, 8.031, 15.667], [7.572, 9.699, 11.943], [1.792, 2.91, 7.866], [9.182, 0.542, 6.218], [5.248, 4.572, 11.027], [7.9, 5.794, 11.595], [9.522, 5.233, 7.627], [4.759, 3.062, 10.662], [2.112, 2.913, 10.605], [10.381, 8.952, 8.963], [7.81, 1.194, 6.714], [5.103, 0.162, 6.751], [3.623, 8.076, 7.297], [0.378, 4.484, 9.642], [8.377, 1.319, 10.841], [5.194, 0.178, 8.358], [0.514, 9.245, 5.694], [6.644, 5.122, 7.301], [0.252, 3.848, 5.802], [9.777, 5.136, 6.04], [6.286, 0.158, 16.274], [2.108, 2.652, 14.078], [8.309, 4.967, 5.318], [3.454, 2.781, 16.168], [5.608, 8.136, 21.739], [5.609, 5.417, 21.555], [2.111, 6.671, 23.137], [2.11, 5.418, 21.555], [3.867, 6.74, 19.314], [9.251, 5.859, 19.576], [5.606, 1.416, 23.128], [7.568, 4.14, 19.771], [3.856, 0.123, 23.493], [2.116, 1.816, 18.723], [7.357, 9.254, 22.025], [0.358, 4.009, 22.043], [2.105, 2.891, 21.746], [2.193, 5.755, 19.492], [7.355, 2.563, 23.562], [9.105, 1.416, 23.131], [9.108, 2.894, 21.75], [1.49, 9.567, 17.48], [3.786, 3.156, 18.164], [2.031, 4.458, 17.751], [7.357, 7.818, 23.559], [2.101, 0.167, 21.542], [9.112, 5.422, 21.561], [9.105, 0.169, 21.542], [2.11, 8.138, 21.739], [9.34, 9.33, 17.734], [0.356, 2.562, 23.564], [5.606, 0.165, 21.541], [3.446, -0.023, 14.308], [3.858, 4.006, 22.035], [2.065, -0.156, 19.217], [0.363, 4.204, 19.966], [5.72, 5.971, 19.062], [3.86, 7.819, 23.558], [0.521, 3.078, 18.351], [7.104, 2.822, 18.39], [9.813, 6.854, 14.225], [3.838, 9.695, 19.847], [3.63, 4.15, 19.89], [5.609, 6.67, 23.138], [7.529, 1.133, 16.841], [5.452, 10.071, 17.511], [7.368, 1.296, 19.609], [7.355, 0.121, 23.498], [3.861, 5.374, 23.51], [5.186, 1.878, 18.711], [7.325, 9.361, 19.887], [8.249, 6.201, 15.845], [3.859, 9.254, 22.021], [8.085, 3.567, 16.405], [5.84, 6.867, 17.296], [7.359, 5.375, 23.515], [9.672, 4.866, 17.825], [9.109, 8.14, 21.747], [9.548, 1.741, 18.363], [1.812, 4.158, 15.355], [5.608, 2.89, 21.744], [0.366, 5.375, 23.518], [2.105, 1.416, 23.13], [5.573, 4.231, 17.902], [5.7, 0.006, 19.425], [6.645, 7.451, 15.663], [10.308, 0.123, 15.714], [0.36, 9.256, 22.023], [0.353, 0.121, 23.498], [9.111, 6.673, 23.143], [8.958, -0.044, 19.356], [7.358, 4.008, 22.04], [0.324, 9.805, 19.951], [3.856, 2.564, 23.559], [0.363, 7.819, 23.557], [3.93, 1.982, 14.404], [7.541, 6.738, 19.372], [8.916, 1.941, 14.216], [10.312, 5.066, 15.274], [0.302, 2.82, 16.298], [3.726, 6.027, 13.749], [0.844, 5.404, 11.713], [5.652, 8.891, 13.311], [8.986, 5.554, 12.746], [3.504, 5.292, 15.49], [5.719, 4.401, 15.626], [5.002, 3.264, 13.737], [5.554, 6.4, 14.38], [7.112, 2.495, 12.869], [0.494, 6.818, 19.459], [3.892, 9.55, 12.782], [0.893, 0.756, 13.633], [6.976, 9.399, 15.593], [3.752, 1.303, 12.293], [9.236, 1.683, 15.916]]}, "run_times": ["melt and quench of 2 cells with the learned potential PET-MAD, 64 runs (164 atoms): 2,143 to 8,063 s each on 4 vCPUs (AMD EPYC, Intel Xeon).", "r²SCAN relaxation, 127 runs (164 atoms): 98 to 1,112 s each on 16 vCPUs (AMD EPYC, Intel Xeon).", "HSE06 single point, 3 runs (164 atoms): 463 to 929 s each on 16 vCPUs (AMD EPYC, Intel Xeon)."]}